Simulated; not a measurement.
{"formula": "AgPdIrO4", "space_group": "Imma", "property": "band gap", "method": {"name": "HSE06, without phonons or spin–orbit coupling", "program": "dft", "known_error": "In our one test on a magnet of a 4d or 5d metal HSE06's gap was about 2 eV wider than the measured one, and in 44 magnetic insulators of 3d metals it missed by 0.7 eV on average."}, "notes": ["Whether the gap is direct is judged in the zone of the magnetic cell, which is twice as large as the crystal's primitive cell and folds its bands.", "HSE06 with spin–orbit coupling isn't set up here for magnets.", "Spin–orbit coupling, which is left out, may change this gap.", "An atomic sphere holds only a third to three quarters of a 4d or 5d ion's spin.", "The remaining notes are on the crystal's structure and ground state.", "Without a U, r²SCAN can turn an insulating oxide or halide with moments into a metal.", "r²SCAN can give a metal moments that are too large, or that the real one lacks, and can choose the wrong order."], "caution": "Some of these results are doubtful; see the notes after them.", "values": {"band_gap_eV": 0.51, "gap_type": "direct", "least_direct_gap_eV": 0.51, "band_gap_with_spin_orbit_eV": null, "sizes_of_the_largest_moments_within_atomic_spheres_μB": {"Ir": 0.74}}, "structure": {"cell": {"a": 5.517, "b": 6.111, "c": 10.813}, "sites": [["Ag", "4e", 0, 0.25, 0.6735], ["Pd", "4c", 0.25, 0.25, 0.25], ["Ir", "4a", 0, 0, 0], ["O", "8h", 0, 0.0354, 0.182], ["O", "8i", 0.2192, 0.25, 0.9789]], "relaxed_in": "r²SCAN", "starting_structure": "a calculated one from the Alexandria database"}, "ground_state": {"method": "r²SCAN", "program": "dft", "energy_above_hull_meV_per_atom": 121, "band_gap_eV": 0.0, "band_gap_with_spin_orbit_eV": 0.0, "magnetic_order": "antiferromagnetic"}, "notes_on_the_results": {"notes": ["HSE06 can hold up moments and open a false gap in a compound of a 4d or 5d metal that is really a metal, as many ruthenates and molybdates are.", "The structure was relaxed as a metal's, since r²SCAN leaves it no gap.", "The remaining notes are on the crystal's structure and ground state.", "The moments vanish in a run with spin–orbit coupling, so the magnetic order that is given may exist only without it."]}, "run_times": {"this_property": ["HSE06 single point with band energies, 3 runs (28 atoms, 75 k-points, spin-polarised): from 4.1 min to 5.3 min (both of those: bands at 12 k-points) on 32 vCPUs (Intel Xeon), summing to 15 min.", "PBEsol+U single point, 4 runs (28 atoms, 8 k-points, spin-polarised): 24 to 73 s each on 4 vCPUs (Intel Xeon), summing to 2.8 min.", "PBEsol+U search for the lowest filling of the orbitals (28 atoms, 8 k-points, spin-polarised, light settings): 3.6 min on 4 vCPUs (Intel Xeon).", "Together these used 8.3 vCPU-hours."]}}